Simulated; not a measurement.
{"formula": "Pb2(BO3)Br", "space_group": "P321", "property": "Pockels effect", "method": {"name": "r²SCAN perturbation theory for χ⁽²⁾, the Raman tensors, the Born charges and the vibrations at Γ, in a clamped cell at 0 K and at low optical frequency", "program": "The DFT code, with our own scripts for combining those by Veithen, Gonze and Ghosez's formula", "known_error": "In our tests on ten bulk crystals with gaps over 1.5 eV in r²SCAN, a main entry was typically 16% from the measured one and 0.6 to 1.3 times it, but three or four times off against films of AlN and GaN, and other entries were rougher."}, "notes": ["r is in Voigt's notation, with x along a and z along c. Symmetry gives the entries that aren't listed, and all change sign in the inverted crystal.", "Each largest value is over all polarisations of the light and directions of the field. The field's sense, which isn't given, is the one that makes r positive, and its parts' signs follow that.", "A field E changes the refractive index n by −n³rE/2.", "The values leave out spin–orbit coupling.", "The remaining notes are on the crystal's structure and ground state.", "The gap in r²SCAN is typically 20 to 30% too narrow, by our tests.", "With spin–orbit coupling a gap in r²SCAN is usually too narrow, so it needn't be nearer the real one than the gap without."], "structure": {"cell": {"a": 4.99, "c": 6.79}, "sites": [["Pb", "2d", "1/3", "2/3", 0.21], ["B", "1a", 0, 0, 0], ["O", "3e", 0.7238, 0, 0], ["Br", "1b", 0, 0, 0.5]], "relaxed_in": "r²SCAN", "starting_structure": "a calculated one from the Open Quantum Materials Database"}, "values": {"largest_r_pm_per_V": 3.0, "largest_n3r_pm_per_V": 24.0, "largest_n3r_over_the_permittivity_along_the_field_pm_per_V": 2.21, "of_the_largest_r": {"light_polarised": "at θ = 83° from z and φ = 30° from x", "field": "along b", "electrons_part_pm_per_V": 1.14, "ions_part_pm_per_V": 1.86, "clamped_permittivity_along_the_field": 10.9, "vibrations_that_give_most": [{"frequency_cm-1": 73, "part_pm_per_V": 2.33, "kinetic_energy": "84% on Pb"}, {"frequency_cm-1": 62, "part_pm_per_V": -0.74, "kinetic_energy": "77% on Br and 15% on Pb"}]}, "r_pm_per_V": {"r11": 2.96, "r41": 0.36}, "electrons_parts_pm_per_V": {"r11": 1.16, "r41": 0.0}, "ions_parts_pm_per_V": {"r11": 1.8, "r41": 0.36}, "refractive_indices_for_light_polarised": {"across c": 2.001, "along c": 1.995}}, "ground_state": {"method": "r²SCAN", "program": "dft", "energy_above_hull_meV_per_atom": 0, "magnetic_order": "none"}, "notes_on_the_results": {"notes": ["The electrons' response keeps r²SCAN's own gap, which is about 3.8 eV on its k-mesh, though a mesh can miss the band edges. The cell is clamped, as above its acoustic resonances, so the part that a piezoelectric strain adds is left out.", "The product n³r is largest for about the same light and field as r.", "The ratio of n³r to the clamped permittivity along the field is largest for about the same light and field as r."]}, "run_times": {"this_property": ["r²SCAN DFPT Raman tensors and χ⁽²⁾ with their ground state (7 atoms, 48 k-points, 144-point k-mesh for the field's response in a reduced basis): 5.8 min on 16 vCPUs (Intel Xeon).", "r²SCAN DFPT Γ-point phonons, permittivity and Born charges with their ground state (7 atoms, 100 k-points, 144-point k-mesh for the field's response in a reduced basis): 2.4 min on 16 vCPUs (AMD EPYC).", "Together these used 2.2 vCPU-hours."]}}